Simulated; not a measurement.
{"formula": "YbS", "space_group": "Fm-3m", "property": "relaxed structure and ground state", "method": {"name": "r²SCAN-L", "program": "VASP 6.6.1", "in_general": "The crystal is relaxed with density functional theory in VASP, a plane-wave PAW code, using r²SCAN-L, a meta-GGA functional that takes the density's Laplacian in place of the orbitals' kinetic energy, with spin. DFT starts from a learned potential's guess (PET-MAD or PET-OMat) where that lies near the starting structure, and from the starting structure too where the guess goes far. A few collinear magnetic orders are tried wherever a moment survives, and the relaxation keeps the starting symmetry unless such an order lowers it. All this is at 0 K, for perfectly ordered crystals, without zero-point energy, spin–orbit coupling, a Hubbard U or long-range dispersion forces. VASP gives the energies, forces and stresses, and our own optimiser moves the atoms and the cell, with the stress corrected for the finite cutoff. With moments it converges badly in VASP at these settings. In our tests on 16 small magnets a tenth of its runs failed, and only four crystals had a result after four or more hours on 16 CPUs. Four elements that it doesn't take here converged in it to energies that seem too low by over 0.1 eV per atom, and a compound could do the same.", "caveats": ["In our tests this functional took one or more elements, which it isn't run on, to energies that seem too low by over 0.1 eV per atom. A compound could do the same."]}, "caution": "Some of these results are doubtful; see the notes after them.", "values": {"volume_Å3_per_atom": 21.54, "density_g_per_cm3": 7.91, "formation_energy_eV_per_atom": -2.341, "band_gap_eV": 0.0, "magnetic_order": "none"}, "structure": {"cell": {"a": 5.565}, "sites": [["Yb", "4a", 0, 0, 0], ["S", "4b", 0.5, 0.5, 0.5]], "relaxed_in": "r²SCAN-L", "starting_structure": "a measured one from the Crystallography Open Database", "before_relaxation": {"space_group": "Fm-3m", "cell": {"a": 5.677}, "sites": [["Yb", "4a", 0, 0, 0], ["S", "4b", 0.5, 0.5, 0.5]]}}, "measured": ["Measured at an unlisted temperature: a = 5.677 Å (Valence Instab. Relat. Narrow-Band Phenom., Proc. Int. Conf., page 61, 1977; COD 1538573). The relaxed volume is 5.8% smaller."], "notes_on_the_results": {"notes": ["Relaxed YbS: space group Fm-3m, 2 atoms in the primitive cell, 21.54 Å³ per atom, 7.91 g/cm³", "Neighbours: Yb has 6 S at 2.78 Å [YbS₆ octahedron]. S has 6 Yb at 2.78 Å. The shortest Yb–Yb distance is 3.93 Å.", "Formation energy: −2.341 eV per atom, from fcc Yb (space group Fm-3m) and orthorhombic S₈ (space group Fddd).", "Magnetism: no moments. No lower state came from starting with parallel spins.", "Band gap (r²SCAN-L): none, as the valence and conduction bands overlap, by at least 0.13 eV. The density of states at the Fermi level, averaged over about 0.1 eV, is 0.54 per eV per atom. But r²SCAN-L puts ytterbium's filled 4f states too high, which often closes a gap. The electrons here nearly fill whole bands, so the real crystal may well be a semiconductor."], "on_the_method": {"caveats": ["The density of states at the Fermi level, averaged over about 0.1 eV, is 0.54 per eV per atom. But r²SCAN-L puts ytterbium's filled 4f states too high, which often closes a gap."]}}, "run_times": {"this_calculation": ["VASP, r²SCAN-L single point, 3 runs (2 atoms, light settings): from 49 s (1,024 k-points) to 76 s (1,024 k-points, spin-polarised) on 4 vCPUs (AMD EPYC), summing to 3.1 min.", "The learned potential PET-OMat, finite-difference Hessian to precondition DFT's relaxation, 2 runs (2 atoms): 7 to 8 s each on 4 vCPUs.", "VASP, r²SCAN-L relaxation, 2 runs (2 atoms): 4.2 min (14×14×14 k-mesh, 3 steps) and 5.9 min (1,024 k-points, 5 steps) on 4 vCPUs (AMD EPYC).", "VASP, r²SCAN-L single point with band energies (2 atoms, 1,024 k-points, bands at 108 k-points): 98 s on 4 vCPUs (AMD EPYC).", "Together these used 60 vCPU-minutes."]}}